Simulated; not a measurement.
{"formula": "Ag2PdO2", "space_group": "Immm", "property": "Seebeck coefficient against doping and temperature", "of": {"carriers": "holes"}, "method": {"name": "Boltzmann equation at a constant relaxation time, on HSE06's bands with spin–orbit coupling, as our own script fitted them to its levels and r²SCAN's", "program": "The DFT code and BoltzTraP2 26.3.1", "known_error": "In our tests on 16 doped crystals with gaps under 1 eV in r²SCAN, it missed 66 measured coefficients by 20 μV/K in the median, and nine in ten by under 70."}, "notes": ["BoltzTraP2 interpolated the bands from 401 k-points that symmetry leaves distinct, and misses further points near the edges by about 1 meV.", "Each mass is that of one parabolic band with as many holes and the same conductivity or Seebeck coefficient. Those are of the holes alone, and count the undoped crystal's own among them.", "While one sign of carrier conducts, the coefficient depends on how the relaxation time changes with energy, and not on its length. The second set of values has scattering in proportion to the density of states, which in doped crystals missed measurements by more, nearly always falling short, and sometimes had the wrong sign.", "Doping only moves the Fermi level in the static crystal's bands, which is crude at 10²¹ per cm³. Phonon drag and polarons are left out, and whether the crystal can be so doped or so heated isn't calculated.", "The remaining notes are on the crystal's structure and ground state.", "r²SCAN puts Cu's and Ag's filled d levels too high, so such a compound's gap is typically 0.8 to 1.5 eV too narrow, and can close."], "caution": "Some of these results are doubtful; see the notes after them.", "values": {"net_doping_per_cm3": [1e+18, 1e+19, 1e+20, 1e+21], "seebeck_coefficient_microvolt_per_K": {"300 K": [582, 385, 193, 63], "600 K": [679, 481, 287, 127], "900 K": [685, 548, 353, 178]}, "seebeck_coefficient_with_scattering_by_density_of_states_microvolt_per_K": {"300 K": [544, 346, 154, 8], "600 K": [616, 418, 222, 49], "900 K": [315, 468, 276, 97]}, "seebeck_coefficient_by_axis_microvolt_per_K": {"a": {"300 K": [575, 377, 184, 45], "600 K": [655, 457, 262, 92], "900 K": [675, 511, 314, 133]}, "b": {"300 K": [592, 394, 203, 84], "600 K": [709, 511, 318, 166], "900 K": [712, 592, 398, 221]}, "c": {"300 K": [774, 576, 370, 105], "600 K": [792, 593, 390, 174], "900 K": [627, 610, 412, 208]}}, "conductivity_over_relaxation_time_1e18_per_ohm_m_s": {"300 K": [0.04, 0.4, 3.9, 30], "600 K": [0.033, 0.33, 3.2, 26], "900 K": [0.029, 0.27, 2.6, 23]}, "conductivity_over_relaxation_time_by_axis_1e18_per_ohm_m_s": {"a": {"300 K": [0.087, 0.87, 8.3, 51], "600 K": [0.064, 0.64, 6.1, 42], "900 K": [0.047, 0.45, 4.3, 33]}, "b": {"300 K": [0.032, 0.32, 3.2, 29], "600 K": [0.03, 0.3, 3.0, 29], "900 K": [0.032, 0.29, 2.9, 29]}, "c": {"300 K": [0.0018, 0.018, 0.24, 8.3], "600 K": [0.0051, 0.052, 0.56, 7.6], "900 K": [0.0072, 0.064, 0.65, 7.0]}}, "undoped_seebeck_coefficient_microvolt_per_K": {"600 K": -143, "900 K": -144}, "undoped_seebeck_coefficient_with_scattering_by_density_of_states_microvolt_per_K": {"600 K": -814, "900 K": -574}, "undoped_seebeck_coefficient_by_axis_microvolt_per_K": {"a": {"600 K": 270, "900 K": 90}, "b": {"600 K": -350, "900 K": -215}, "c": {"600 K": -755, "900 K": -478}}, "undoped_conductivity_over_relaxation_time_1e18_per_ohm_m_s": {"600 K": 0.00017, "900 K": 0.011}, "undoped_conductivity_over_relaxation_time_by_axis_1e18_per_ohm_m_s": {"a": {"600 K": 0.00023, "900 K": 0.013}, "b": {"600 K": 0.00021, "900 K": 0.014}, "c": {"600 K": 8.7e-05, "900 K": 0.0062}}, "undoped_carriers_of_each_sign_per_cm3": {"600 K": 2100000000000000.0, "900 K": 1.5e+17}, "fermi_level_below_the_valence_band_top_eV": {"300 K": [-0.12, -0.06, 0.01, 0.15], "600 K": [-0.29, -0.17, -0.04, 0.12], "900 K": [-0.49, -0.31, -0.13, 0.08]}, "conductivity_mass_in_electron_masses": {"300 K": [0.7, 0.7, 0.72, 0.95], "600 K": [0.85, 0.85, 0.88, 1.1], "900 K": [1.0, 1.0, 1.1, 1.2]}, "seebeck_mass_in_electron_masses": {"300 K": [2.0, 2.0, 1.9, 2.2], "600 K": [2.1, 2.1, 2.1, 2.4], "900 K": [2.4, 2.4, 2.4, 2.6]}, "highest_power_factor_over_relaxation_time_1e10_W_per_m_K2_s": {"300 K": 15, "600 K": 42, "900 K": 72}, "doping_at_that_power_factor_per_cm3": {"300 K": 2e+20, "600 K": 1e+21, "900 K": 1e+21}, "seebeck_coefficient_at_that_power_factor_microvolt_per_K": {"300 K": 152, "600 K": 127, "900 K": 178}, "gap_of_these_bands_eV": 1.1}, "structure": {"cell": {"a": 3.01, "b": 4.554, "c": 9.938}, "sites": [["Ag", "4i", 0, 0, 0.3576], ["Pd", "2a", 0, 0, 0], ["O", "4j", 0.5, 0, 0.1392]], "relaxed_in": "r²SCAN", "starting_structure": "a measured one from the Crystallography Open Database"}, "ground_state": {"method": "r²SCAN", "program": "dft", "energy_above_hull_meV_per_atom": 33, "magnetic_order": "none"}, "notes_on_the_results": {"notes": ["The bands are r²SCAN's, corrected by a fit to HSE06's own levels at 69 k-points. Near the edges the fit misses a point that is left out of it by about 4 meV, on average.", "The bands have a gap of 1.10 eV, against a gap of 0.25 eV in r²SCAN with spin–orbit coupling.", "Within 0.3 eV of their top, the valence bands have maxima at the zone-boundary point k = (0.5, 0.5, 0.5) (one valley), at a point near k = (0, 0.52, 0) (2 valleys, 0.07 eV lower) and at a point near k = (0.19, 0.5, 0.49) (4 valleys, 0.19 eV lower). Here k is in the reciprocal axes of the conventional cell. Valleys with a barrier of under 15 meV between them count as one.", "The undoped crystal's own electrons and holes change the coefficient by 10 μV/K or more up to 10¹⁸ per cm³ at 900 K, and the second set's often at heavier doping and lower temperature too. Those values hang on the gap, and on giving electrons and holes the same relaxation time.", "The undoped values hang on the gap, and the coefficient above all on the assumption that electrons and holes have the same relaxation time. At 600 K they hold only for a perfect crystal, since a real one's defects can outnumber so few carriers. At 600 K the coefficient can be tens of μV/K off, since the sums count no state over 18 kT from the Fermi level. At 300 K the gap is too wide for the sums to give them.", "The values without an axis are for grains of all orientations side by side. It can conduct under 5% as well along c as it does at best, so the coefficient there is of little use, and a few carriers of the other sign can set it.", "The highest power factor is sought among the dopings of 10¹⁷ to 10²¹ per cm³ that give the coefficient the carriers' own sign, and leave the Fermi level within 0.5 eV of the gap. At 600 and 900 K it is still rising at one of those limits."]}, "run_times": {"this_property": ["r²SCAN+SOC single point with band energies, 4 runs (5 atoms, 320 k-points): from 9 s (bands at 47 k-points) to 15 s (bands at 194 k-points) on 16 vCPUs (AMD EPYC), summing to 49 s.", "r²SCAN+SOC single point with band energies, 2 runs (5 atoms, 320 k-points): 24 s (bands at 37 k-points) and 36 s (bands at 21 k-points) on 4 vCPUs.", "Gaussian-process model of a hybrid's correction to the bands, 3 runs: 1 s each on 4 vCPUs (AMD EPYC), summing to 3 s.", "HSE06+SOC single point with band energies, 2 runs (5 atoms, 72 k-points, light settings): 42 s (bands at 20 k-points) and 46 s (bands at 28 k-points) on 16 vCPUs (AMD EPYC).", "BoltzTraP2, band interpolation and Boltzmann transport (5 atoms, 4 bands, 401 irreducible k-points): 6 s on 4 vCPUs (AMD EPYC).", "BoltzTraP2, band interpolation and search for valleys (5 atoms, 4 bands, 401 irreducible k-points): 5 s on 4 vCPUs (AMD EPYC).", "Together these used 41 vCPU-minutes."]}}